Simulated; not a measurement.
{"formula": "CsGa3(SeO3)2F6", "space_group": "P6_3mc", "property": "orbital make-up of the electronic states", "method": {"name": "r²SCAN, with Löwdin's projections of the states", "program": "our DFT code", "known_error": "In our tests on 61 crystals, our DFT code and VASP agreed within 0.05 eV on a centre and 1 point on a share nine times in ten, but another choice of orbitals often changes a share by 10 to 60% of itself, and typically moves a centre by 0.1 eV, or by 0.3 for an early metal's d and 0.7 for a metal's p."}, "notes": ["Our DFT code projects the states on free atoms' orbitals, made orthogonal by Löwdin's method, and our own script averages over energy, so counts and shares are approximate.", "A shell's centre is the mean energy of the middle 80% of its filled states, over all its element's atoms, and its marks are the means around their 10% and 90% points. Its count includes its share of the bonds, so a formally empty shell has one too.", "What a shell has below the lowest energy that is counted, as in the 2s bands of N, O and F, is left out, so its count can be short.", "Energies are from the valence-band top, and states are counted down to −12 eV, or −17 for Cs 5p and Ga 4s. A shell may have gaps between its marks, so its centre is a mean and needn't be a level. Weight in a distant band can pull a mark far out, and the centre too.", "The shares of the highest filled and the lowest empty state are means over any states that are degenerate with them. Those within 0.3 eV can differ, since a flatter band nearby can outweigh that state.", "The rest of the states lies in shells that aren't named, such as most elements' outer s, or in no orbital, as between the atoms. Most metals' empty p shells aren't projected on, so their neighbours' counts and shares take in part of that weight.", "The empty d shell of Cs isn't projected on, so the other atoms' shares take in part of that weight.", "These states are calculated without spin–orbit coupling, which would split Cs 5p and Se 4p.", "The remaining notes are on the crystal's structure and ground state.", "The gap in r²SCAN is typically 20 to 30% too narrow, by our tests."], "values": {"filled_shells": {"Cs 5p": {"electrons_per_atom": 6.0, "centre_eV": -5.37, "lower_mark_eV": -5.6, "upper_mark_eV": -4.2}, "Ga 4s": {"electrons_per_atom": 0.5, "centre_eV": -6.44, "lower_mark_eV": -8.7, "upper_mark_eV": -2.1}, "Ga 4p": {"electrons_per_atom": 0.7, "centre_eV": -4.48, "lower_mark_eV": -6.9, "upper_mark_eV": -1.6}, "Se 4p": {"electrons_per_atom": 2.1, "centre_eV": -3.92, "lower_mark_eV": -6.2, "upper_mark_eV": -0.7}, "O 2p": {"electrons_per_atom": 4.9, "centre_eV": -1.95, "lower_mark_eV": -6.0, "upper_mark_eV": -0.2}, "F 2p": {"electrons_per_atom": 5.6, "centre_eV": -3.29, "lower_mark_eV": -5.5, "upper_mark_eV": -2.0}}, "shares_within_0.3_eV_of_the_valence_band_top_percent": {"O 2p": 76, "F 2p": 8, "Se 4p": 7, "Ga 4p": 1, "Ga 4s": 1, "the rest": 7}, "shares_within_0.3_eV_of_the_conduction_band_bottom_percent": {"Se 4p": 35, "Ga 4s": 20, "O 2p": 14, "F 2p": 4, "Ga 4p": 4, "the rest": 23}, "shares_of_the_highest_filled_state_percent": {"O 2p": 96, "F 2p": 3, "the rest": 1}, "shares_of_the_lowest_empty_state_percent": {"Se 4p": 36, "Ga 4s": 19, "O 2p": 14, "Ga 4p": 4, "F 2p": 3, "the rest": 24}}, "structure": {"cell": {"a": 7.209, "c": 11.925}, "sites": [["Cs", "2b", "1/3", "2/3", 0.0001], ["Ga", "6c", 0.1663, 0.8337, 0.3061], ["Se", "2a", 0, 0, 0.094], ["Se", "2b", "1/3", "2/3", 0.5197], ["O", "6c", 0.1239, 0.8761, 0.1544], ["O", "6c", 0.2094, 0.7906, 0.4602], ["F", "6c", 0.1269, 0.8731, 0.8456], ["F", "6c", 0.4598, 0.5402, 0.2705]], "relaxed_in": "r²SCAN", "starting_structure": "a measured one from the Crystallography Open Database"}, "ground_state": {"method": "r²SCAN", "program": "our DFT code", "energy_above_hull_meV_per_atom": 0, "magnetic_order": "none"}, "notes_on_the_results": {"notes": ["The highest energy at which Cs 5p holds most of the states is −5.35 eV, with no empty range between that and the next filled states."]}, "run_times": {"this_property": ["Our DFT code, r²SCAN single point with density of states (36 atoms, 48 k-points, 405-point k-mesh for the density of states): 62 s on 16 vCPUs (AMD EPYC)."]}}